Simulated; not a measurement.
{"material": "ScNiGa₂ on diamond(111)", "family": "contacts to diamond", "design": {"semiconductor": "diamond", "face": "(111)", "contact": "ScNiGa2", "termination": null}, "name": "ScNiGa₂ on diamond(111)", "semiconductor": "diamond", "semiconductor_face": "(111)", "contact": "ScNiGa2", "contact_structure": "relaxed from COD 1522446", "contact_space_group": "Cmcm", "spin": "none, so any magnetic order is left out", "terminating_element": null, "segregated_element": null, "method": "Periodic cells of alternating semiconductor and contact, each with two interfaces and its own orientation of the contact, which takes the strain. The learned potential PET-MAD chose each cell's endings and arrangement. Our DFT code then relaxed all but the semiconductor's middle in r²SCAN (PAW, 480 eV). A barrier joins r²SCAN's Fermi level to the bulk's HSE06 band edges through the electrostatic potential in that middle, with spin–orbit coupling in the valence edge. It and the interface energy are means of the cell's two interfaces. The interface energy is against the bulk semiconductor and the strained contact, whose strain energy is the learned potential's, at the chemical potentials given, which are in the middle of any range that is left free, and against the pure element for any added atoms. That with no reservoir has each cell at the potentials that favour it least, of those that the two crystals allow. A relaxation has settled once its forces are under 0.12 eV/Å and the next step promises under 0.03 eV, or once they are under 0.35 eV/Å and two steps have gained under 0.03 eV.", "check_against_measurements": {"summary": "This method failed its comparison with measurements on such contacts. Against published hole barriers of 38 contacts on bare or terminated diamond, it was 0.62 eV off (root mean square), and 0.31 eV too high on average. The difference between two contacts or terminations was 0.66 eV off, which ties with the 0.67 eV of predicting none. Compounds and interface energies are unchecked. That comparison came before terminated faces were made to keep their order, and a rerun of most of those cases was no better. The calculated gap is 5.30 eV, against a measured 5.47 (as quoted by Baumann and Nemanich, Journal of Applied Physics 83, 2072, 1998). So these values are this method's, and aren't known to be a real contact's.", "properties": {}}, "notes": ["every interface is clean and at 0 K; the search lets the outer 3 to 4 Å of each crystal mix, which for a reactive metal can take up most or all of the contact, as that may be only 11 Å thick", "the search is short and can miss the lowest arrangement, and the barriers have no image lowering or band bending", "the k-mesh is shifted to leave out the zone's centre, so states at a band's very edge aren't sampled; a negative barrier means that the Fermi level lies in the band, and its size is rough", "VASP supplied the band edges' small steps from the k-mesh to the true extrema, and the spin–orbit shift"], "electron_barrier_eV": 4.04, "hole_barrier_eV": 1.25, "hse06_band_gap_eV": 5.3, "interface_energy_J_per_m2": 3.31, "interface_energy_with_no_reservoir_J_per_m2": 4.11, "values_are": "means over the cells", "cells_without_a_result": 0, "barrier_standard_error_eV": 0.1, "barrier_standard_error_is": "from the 0.14 eV by which such a contact's cells usually scatter", "chemical_potentials_against_the_elements_eV": {"C": 0.0, "Sc": -0.93, "Ni": -0.93, "Ga": -0.46}, "cells": [{"contact_face": "(010)", "contact_strains_percent": [2.0, -5.9], "area_angstrom2": 49.4, "formula": "C198Ga16Ni8Sc12", "electron_barrier_eV": 4.0, "hole_barrier_eV": 1.29, "interface_energy_J_per_m2": 3.22, "k_mesh": [4, 4, 1], "largest_force_eV_per_angstrom": 0.119, "relaxation_settled": true, "thickest_mixed_layer_angstrom": 0.0, "contact_atoms": 36, "contact_atoms_over_3.6_angstrom_from_the_semiconductors": 24, "structure_from_the_learned_potential": {"lattice_angstrom": [[7.553, 0.0, 0.0], [-3.777, 6.541, 0.0], [1.766, 2.478, 34.884]], "species": ["Ni", "Ni", "Ga", "Ga", "Ga", "Ga", "Sc", "Sc", "Sc", "Sc", "C", "C", "C", "C", "C", "C", "C", "C", "C", "C", "C", "C", "C", "C", "C", "C", "C", "C", "C", "C", "C", "C", "C", "C", "C", "C", "C", "C", "C", "C", "C", "C", "C", "C", "C", "C", "C", "C", "C", "C", "C", "C", "C", "C", "C", "C", "C", "C", "C", "C", "C", "C", "C", "C", "C", "C", "C", "C", "C", "C", "C", "C", "C", "C", "C", "C", "C", "C", "C", "C", "C", "C", "C", "C", "C", "C", "C", "C", "C", "C", "C", "C", "C", "C", "C", "C", "C", "C", "C", "C", "C", "C", "C", "C", "C", "C", "C", "C", "C", "C", "C", "C", "C", "C", "C", "C", "C", "C", "C", "C", "C", "C", "C", "C", "C", "C", "C", "C", "C", "C", "C", "C", "C", "C", "C", "C", "C", "C", "C", "C", "C", "C", "C", "C", "C", "C", "C", "C", "C", "C", "C", "C", "C", "C", "C", "C", "C", "C", "C", "C", "C", "C", "C", "C", "C", "C", "C", "C", "C", "C", "C", "C", "C", "C", "C", "C", "C", "C", "C", "C", "C", "C", "C", "C", "C", "C", "C", "C", "C", "C", "C", "C", "C", "C", "C", "C", "C", "C", "C", "C", "C", "C", "C", "C", "C", "C", "C", "C", "Sc", "Sc", "Sc", "Sc", "Ga", "Ga", "Ga", "Ga", "Ni", "Ni", "Ni", "Ni", "Ga", "Ga", "Ga", "Ga", "Sc", "Sc", "Sc", "Sc", "Ga", "Ga", "Ga", "Ga", "Ni", "Ni"], "cartesian_positions_angstrom": [[2.762, 0.821, -14.736], [0.843, 4.148, -14.739], [2.974, 3.16, -14.153], [0.538, 1.758, -14.114], [-1.259, 5.077, -13.957], [1.07, 6.424, -13.809], [3.692, 5.463, -12.506], [5.319, 2.639, -12.502], [2.528, 1.146, -12.137], [1.004, 3.807, -12.139], [5.007, 4.343, -10.568], [3.802, 2.172, -10.556], [0.016, 0.008, -10.547], [2.525, 4.393, -10.554], [-1.241, 2.19, -10.544], [1.272, 2.188, -10.527], [5.035, -0.007, -10.49], [-1.266, 6.498, -10.452], [-0.041, 4.377, -10.455], [6.301, 0.73, -10.101], [5.038, 2.902, -10.07], [3.778, 5.089, -10.071], [2.541, 2.922, -10.06], [1.25, 5.1, -10.057], [3.789, 0.71, -10.057], [1.254, 0.728, -10.04], [0.002, 2.903, -10.042], [-1.29, 5.068, -10.037], [6.287, 0.728, -8.471], [5.036, 2.915, -8.47], [2.52, 2.92, -8.472], [3.779, 5.092, -8.474], [1.257, 0.742, -8.46], [0.002, 2.907, -8.462], [-1.282, 5.08, -8.455], [1.262, 5.099, -8.458], [3.777, 0.73, -8.456], [3.774, 3.639, -7.964], [2.525, 5.82, -7.962], [5.036, 1.46, -7.97], [2.519, 1.465, -7.964], [1.258, 3.641, -7.965], [-0.008, 1.453, -7.966], [-1.26, 3.634, -7.957], [-0.009, 5.812, -7.96], [-2.525, 5.824, -7.961], [3.779, 3.64, -6.418], [2.52, 1.459, -6.415], [1.258, 3.633, -6.418], [2.518, 5.817, -6.416], [5.036, 1.452, -6.42], [-1.257, 3.632, -6.415], [-2.517, 5.815, -6.418], [-0.002, 1.452, -6.421], [-0.001, 5.818, -6.415], [2.516, 4.361, -5.907], [-1.26, 6.546, -5.907], [3.78, 2.186, -5.908], [0.003, -0.0, -5.903], [5.037, 4.361, -5.899], [1.256, 2.18, -5.902], [0.002, 4.363, -5.901], [1.261, 6.541, -5.9], [-1.26, 2.179, -5.908], [2.516, 4.366, -4.366], [6.291, 2.184, -4.372], [7.549, 0.006, -4.363], [3.774, 2.182, -4.367], [2.514, 0.006, -4.368], [1.258, 2.183, -4.362], [5.035, 4.364, -4.359], [5.032, 0.006, -4.361], [-0.002, 4.364, -4.362], [5.033, 2.908, -3.85], [3.775, 5.093, -3.849], [6.291, 0.734, -3.848], [-0.004, 2.908, -3.85], [-1.26, 5.094, -3.849], [1.255, 0.73, -3.848], [2.518, 2.911, -3.85], [1.257, 5.093, -3.85], [3.773, 0.731, -3.849], [5.036, 2.907, -2.313], [3.777, 5.088, -2.313], [6.294, 0.727, -2.313], [0.0, 2.907, -2.313], [-1.259, 5.088, -2.313], [1.259, 0.727, -2.313], [2.518, 2.907, -2.313], [1.259, 5.088, -2.313], [3.777, 0.727, -2.313], [-1.259, 3.634, -1.799], [-2.518, 5.814, -1.799], [0.0, 1.454, -1.799], [1.259, 3.634, -1.799], [0.0, 5.814, -1.799], [2.518, 1.454, -1.799], [3.777, 3.634, -1.799], [2.518, 5.814, -1.799], [5.036, 1.454, -1.799], [-1.259, 3.634, -0.257], [-2.518, 5.814, -0.257], [0.0, 1.454, -0.257], [1.259, 3.634, -0.257], [0.0, 5.814, -0.257], [2.518, 1.454, -0.257], [3.777, 3.634, -0.257], [2.518, 5.814, -0.257], [5.036, 1.454, -0.257], [0.0, 4.361, 0.257], [-1.259, 6.541, 0.257], [1.259, 2.18, 0.257], [2.518, 4.361, 0.257], [1.259, 6.541, 0.257], [3.777, 2.18, 0.257], [5.036, 4.361, 0.257], [0.0, 0.0, 0.257], [-1.259, 2.18, 0.257], [0.0, 4.361, 1.799], [-1.259, 6.541, 1.799], [1.259, 2.18, 1.799], [2.518, 4.361, 1.799], [1.259, 6.541, 1.799], [3.777, 2.18, 1.799], [5.036, 4.361, 1.799], [0.0, 0.0, 1.799], [-1.259, 2.18, 1.799], [1.259, 5.088, 2.313], [3.777, 0.727, 2.313], [2.518, 2.907, 2.313], [3.777, 5.088, 2.313], [6.294, 0.727, 2.313], [5.036, 2.907, 2.313], [-1.259, 5.088, 2.313], [1.259, 0.727, 2.313], [0.0, 2.907, 2.313], [1.259, 5.087, 3.852], [3.777, 0.727, 3.849], [2.519, 2.908, 3.85], [3.777, 5.086, 3.848], [6.292, 0.728, 3.85], [5.031, 2.905, 3.848], [-1.263, 5.088, 3.852], [1.256, 0.723, 3.85], [-0.001, 2.904, 3.85], [1.256, 3.632, 4.356], [-0.0, 5.814, 4.364], [5.034, 1.452, 4.366], [-2.521, 5.814, 4.368], [2.518, 5.815, 4.361], [-0.002, 1.452, 4.363], [2.517, 1.452, 4.361], [-1.262, 3.632, 4.361], [3.776, 3.635, 4.364], [3.776, 3.637, 5.902], [5.034, 1.452, 5.906], [2.517, 5.811, 5.901], [-2.519, 5.816, 5.906], [-1.26, 3.633, 5.901], [0.002, 5.813, 5.904], [0.001, 1.454, 5.906], [2.513, 1.452, 5.901], [1.257, 3.631, 5.899], [-1.262, 2.179, 6.418], [1.258, 2.181, 6.419], [1.263, 6.538, 6.412], [2.516, 4.359, 6.414], [3.772, 2.184, 6.412], [-0.005, 4.36, 6.413], [2.52, -0.003, 6.415], [-2.517, 4.361, 6.419], [-0.005, -0.003, 6.414], [5.038, 0.001, 7.958], [3.778, 2.18, 7.953], [2.512, 4.354, 7.958], [1.249, 2.184, 7.962], [2.517, 0.0, 7.959], [6.284, 2.173, 7.966], [0.002, 4.351, 7.958], [-2.524, 4.367, 7.967], [-3.776, 6.534, 7.962], [-1.256, 5.084, 8.452], [1.254, 0.73, 8.452], [3.788, 0.734, 8.452], [1.257, 5.08, 8.451], [2.511, 2.904, 8.458], [6.298, 0.72, 8.467], [5.029, 2.911, 8.468], [-0.017, 2.897, 8.466], [3.767, 5.083, 8.471], [3.806, 0.744, 10.028], [1.261, 5.087, 10.027], [2.512, 2.912, 10.034], [1.267, 0.708, 10.048], [-1.273, 5.104, 10.051], [-0.025, 2.892, 10.053], [6.292, 0.723, 10.064], [5.029, 2.914, 10.067], [3.768, 5.082, 10.1], [0.005, 5.856, 10.446], [2.557, 1.437, 10.446], [-2.518, 5.819, 10.491], [1.241, 3.626, 10.521], [-0.007, 1.422, 10.546], [3.752, 3.617, 10.545], [2.495, 5.805, 10.542], [-1.286, 3.642, 10.551], [5.06, 1.47, 10.568], [1.525, 2.009, 12.138], [-0.006, 4.673, 12.138], [6.39, 0.345, 12.507], [4.754, 3.179, 12.51], [-2.321, 5.92, 13.822], [3.788, 0.72, 13.962], [1.986, 4.041, 14.117], [-0.448, 2.637, 14.149], [1.684, 1.652, 14.742], [-0.237, 4.975, 14.742], [3.664, 5.013, 15.369], [5.405, 1.658, 15.432], [-0.038, 0.709, 16.108], [-1.914, 3.958, 16.11], [1.516, 5.917, 16.083], [3.374, 2.7, 16.085], [0.723, 3.313, 16.831], [2.63, 0.052, 16.771], [5.441, 1.681, 18.113], [3.571, 4.962, 18.05], [0.92, 5.576, 18.799], [2.776, 2.361, 18.801], [-1.348, 4.317, 18.78], [0.554, 1.025, 18.778], [2.665, 0.079, 19.453], [0.625, 3.262, 19.518]]}, "structure_relaxed_in_r2scan": {"lattice_angstrom": [[7.553, 0.0, 0.0], [-3.777, 6.541, 0.0], [1.963, 2.548, 34.784]], "species": ["Ni", "Ni", "Ga", "Ga", "Ga", "Ga", "Sc", "Sc", "Sc", "Sc", "C", "C", "C", "C", "C", "C", "C", "C", "C", "C", "C", "C", "C", "C", "C", "C", "C", "C", "C", "C", "C", "C", "C", "C", "C", "C", "C", "C", "C", "C", "C", "C", "C", "C", "C", "C", "C", "C", "C", "C", "C", "C", "C", "C", "C", "C", "C", "C", "C", "C", "C", "C", "C", "C", "C", "C", "C", "C", "C", "C", "C", "C", "C", "C", "C", "C", "C", "C", "C", "C", "C", "C", "C", "C", "C", "C", "C", "C", "C", "C", "C", "C", "C", "C", "C", "C", "C", "C", "C", "C", "C", "C", "C", "C", "C", "C", "C", "C", "C", "C", "C", "C", "C", "C", "C", "C", "C", "C", "C", "C", "C", "C", "C", "C", "C", "C", "C", "C", "C", "C", "C", "C", "C", "C", "C", "C", "C", "C", "C", "C", "C", "C", "C", "C", "C", "C", "C", "C", "C", "C", "C", "C", "C", "C", "C", "C", "C", "C", "C", "C", "C", "C", "C", "C", "C", "C", "C", "C", "C", "C", "C", "C", "C", "C", "C", "C", "C", "C", "C", "C", "C", "C", "C", "C", "C", "C", "C", "C", "C", "C", "C", "C", "C", "C", "C", "C", "C", "C", "C", "C", "C", "C", "C", "C", "C", "C", "C", "C", "Sc", "Sc", "Sc", "Sc", "Ga", "Ga", "Ga", "Ga", "Ni", "Ni", "Ni", "Ni", "Ga", "Ga", "Ga", "Ga", "Sc", "Sc", "Sc", "Sc", "Ga", "Ga", "Ga", "Ga", "Ni", "Ni"], "cartesian_positions_angstrom": [[2.637, 0.803, -14.683], [0.728, 4.082, -14.671], [2.948, 3.149, -14.122], [0.397, 1.726, -14.054], [-1.389, 5.053, -13.892], [0.979, 6.358, -13.768], [3.666, 5.419, -12.456], [5.263, 2.648, -12.457], [2.514, 1.135, -12.14], [0.982, 3.788, -12.136], [5.014, 4.351, -10.566], [3.789, 2.169, -10.54], [0.014, 0.016, -10.542], [2.514, 4.382, -10.54], [-1.242, 2.188, -10.543], [1.266, 2.186, -10.517], [5.03, -0.001, -10.474], [-1.265, 6.498, -10.452], [-0.043, 4.381, -10.45], [6.299, 0.732, -10.105], [5.033, 2.904, -10.066], [3.771, 5.093, -10.068], [2.531, 2.918, -10.06], [1.248, 5.102, -10.044], [3.783, 0.713, -10.044], [1.253, 0.722, -10.043], [-0.01, 2.909, -10.044], [-1.288, 5.074, -10.055], [6.294, 0.727, -8.482], [5.036, 2.905, -8.48], [2.526, 2.911, -8.477], [3.773, 5.09, -8.481], [1.259, 0.732, -8.468], [0.005, 2.906, -8.469], [-1.276, 5.079, -8.467], [1.256, 5.089, -8.46], [3.778, 0.723, -8.461], [3.78, 3.636, -7.977], [2.516, 5.817, -7.975], [5.038, 1.452, -7.976], [2.519, 1.456, -7.97], [1.262, 3.633, -7.969], [-0.0, 1.455, -7.972], [-1.261, 3.631, -7.968], [-0.009, 5.809, -7.966], [-2.524, 5.814, -7.969], [3.779, 3.634, -6.424], [2.518, 1.454, -6.422], [1.261, 3.632, -6.42], [2.519, 5.814, -6.422], [5.037, 1.454, -6.424], [-1.259, 3.63, -6.42], [-2.52, 5.815, -6.42], [-0.0, 1.452, -6.421], [-0.004, 5.812, -6.419], [2.519, 4.36, -5.912], [-1.261, 6.541, -5.91], [3.777, 2.18, -5.913], [-0.001, 0.0, -5.91], [5.036, 4.36, -5.91], [1.259, 2.179, -5.911], [-0.0, 4.358, -5.91], [1.258, 6.54, -5.915], [-1.259, 2.178, -5.91], [2.518, 4.36, -4.368], [6.294, 2.18, -4.367], [7.554, 0.0, -4.368], [3.777, 2.179, -4.369], [2.517, 0.0, -4.368], [1.258, 2.179, -4.368], [5.035, 4.361, -4.366], [5.036, -0.0, -4.37], [-0.0, 4.36, -4.367], [5.035, 2.907, -3.854], [3.776, 5.088, -3.854], [6.294, 0.726, -3.855], [0.0, 2.906, -3.854], [-1.259, 5.088, -3.855], [1.259, 0.726, -3.854], [2.517, 2.906, -3.855], [1.258, 5.088, -3.855], [3.776, 0.726, -3.855], [5.036, 2.907, -2.313], [3.777, 5.088, -2.313], [6.294, 0.727, -2.313], [0.0, 2.907, -2.313], [-1.259, 5.088, -2.313], [1.259, 0.727, -2.313], [2.518, 2.907, -2.313], [1.259, 5.088, -2.313], [3.777, 0.727, -2.313], [-1.259, 3.634, -1.799], [-2.518, 5.814, -1.799], [0.0, 1.454, -1.799], [1.259, 3.634, -1.799], [0.0, 5.814, -1.799], [2.518, 1.454, -1.799], [3.777, 3.634, -1.799], [2.518, 5.814, -1.799], [5.036, 1.454, -1.799], [-1.259, 3.634, -0.257], [-2.518, 5.814, -0.257], [0.0, 1.454, -0.257], [1.259, 3.634, -0.257], [0.0, 5.814, -0.257], [2.518, 1.454, -0.257], [3.777, 3.634, -0.257], [2.518, 5.814, -0.257], [5.036, 1.454, -0.257], [0.0, 4.361, 0.257], [-1.259, 6.541, 0.257], [1.259, 2.18, 0.257], [2.518, 4.361, 0.257], [1.259, 6.541, 0.257], [3.777, 2.18, 0.257], [5.036, 4.361, 0.257], [0.0, 0.0, 0.257], [-1.259, 2.18, 0.257], [0.0, 4.361, 1.799], [-1.259, 6.541, 1.799], [1.259, 2.18, 1.799], [2.518, 4.361, 1.799], [1.259, 6.541, 1.799], [3.777, 2.18, 1.799], [5.036, 4.361, 1.799], [0.0, 0.0, 1.799], [-1.259, 2.18, 1.799], [1.259, 5.088, 2.313], [3.777, 0.727, 2.313], [2.518, 2.907, 2.313], [3.777, 5.088, 2.313], [6.294, 0.727, 2.313], [5.036, 2.907, 2.313], [-1.259, 5.088, 2.313], [1.259, 0.727, 2.313], [0.0, 2.907, 2.313], [1.259, 5.089, 3.853], [3.777, 0.727, 3.855], [2.518, 2.907, 3.854], [3.776, 5.089, 3.855], [6.294, 0.726, 3.854], [5.035, 2.906, 3.855], [-1.259, 5.088, 3.855], [1.258, 0.727, 3.855], [-0.001, 2.907, 3.856], [1.259, 3.635, 4.363], [0.0, 5.814, 4.365], [5.035, 1.453, 4.367], [-2.518, 5.814, 4.369], [2.517, 5.814, 4.367], [-0.002, 1.453, 4.368], [2.517, 1.454, 4.366], [-1.26, 3.635, 4.367], [3.776, 3.635, 4.366], [3.776, 3.636, 5.908], [5.035, 1.453, 5.911], [2.518, 5.814, 5.909], [-2.518, 5.814, 5.914], [-1.261, 3.634, 5.911], [0.001, 5.814, 5.908], [-0.002, 1.453, 5.912], [2.518, 1.454, 5.909], [1.259, 3.634, 5.907], [-1.261, 2.18, 6.422], [1.256, 2.181, 6.418], [1.261, 6.54, 6.42], [2.517, 4.361, 6.418], [3.776, 2.184, 6.417], [-0.001, 4.359, 6.418], [2.52, 0.002, 6.42], [-2.52, 4.36, 6.422], [-0.002, -0.0, 6.423], [5.038, -0.001, 7.969], [3.777, 2.183, 7.965], [2.516, 4.36, 7.969], [1.255, 2.181, 7.967], [2.524, 0.003, 7.967], [6.291, 2.179, 7.975], [-0.003, 4.357, 7.968], [-2.522, 4.362, 7.975], [-3.778, 6.538, 7.976], [-1.262, 5.089, 8.46], [1.259, 0.725, 8.458], [3.791, 0.736, 8.465], [1.257, 5.081, 8.467], [2.512, 2.909, 8.466], [6.294, 0.725, 8.478], [5.032, 2.908, 8.476], [-0.008, 2.902, 8.474], [3.774, 5.087, 8.478], [3.803, 0.741, 10.052], [1.261, 5.094, 10.042], [2.525, 2.905, 10.041], [1.268, 0.712, 10.041], [-1.269, 5.103, 10.041], [-0.016, 2.897, 10.057], [6.297, 0.723, 10.063], [5.034, 2.913, 10.06], [3.768, 5.083, 10.1], [0.003, 5.858, 10.45], [2.558, 1.434, 10.448], [-2.516, 5.815, 10.47], [1.249, 3.629, 10.515], [0.001, 1.432, 10.535], [3.756, 3.628, 10.538], [2.502, 5.799, 10.537], [-1.276, 3.647, 10.536], [5.054, 1.466, 10.561], [1.527, 2.022, 12.132], [-0.006, 4.677, 12.138], [6.396, 0.394, 12.451], [4.8, 3.163, 12.452], [-2.256, 5.99, 13.763], [3.89, 0.755, 13.889], [2.1, 4.079, 14.057], [-0.447, 2.659, 14.119], [1.767, 1.721, 14.67], [-0.144, 5.004, 14.681], [3.743, 5.066, 15.31], [5.457, 1.678, 15.466], [0.047, 0.749, 16.01], [-1.843, 3.985, 16.01], [1.597, 5.949, 16.015], [3.435, 2.763, 16.019], [0.79, 3.355, 16.769], [2.712, 0.097, 16.675], [5.521, 1.714, 18.108], [3.667, 4.998, 18.015], [1.024, 5.59, 18.763], [2.861, 2.405, 18.767], [-1.252, 4.368, 18.775], [0.634, 1.064, 18.775], [2.782, 0.137, 19.316], [0.719, 3.29, 19.473]]}}, {"contact_face": "(001)", "contact_strains_percent": [1.6, -5.6], "area_angstrom2": 54.9, "formula": "C180Ga30Ni18Sc18", "electron_barrier_eV": 4.08, "hole_barrier_eV": 1.21, "interface_energy_J_per_m2": 3.39, "k_mesh": [6, 4, 1], "largest_force_eV_per_angstrom": 0.189, "relaxation_settled": true, "thickest_mixed_layer_angstrom": 0.0, "contact_atoms": 66, "contact_atoms_over_3.6_angstrom_from_the_semiconductors": 48, "structure_from_the_learned_potential": {"lattice_angstrom": [[-5.035, 0.0, 0.0], [-1.259, -10.902, 0.0], [1.372, 2.985, 37.027]], "species": ["Ni", "Sc", "Ni", "Sc", "Ni", "Sc", "Ga", "Ga", "Ga", "Ga", "Ga", "Ga", "Sc", "Sc", "Sc", "Ni", "Ni", "Ni", "C", "C", "C", "C", "C", "C", "C", "C", "C", "C", "C", "C", "C", "C", "C", "C", "C", "C", "C", "C", "C", "C", "C", "C", "C", "C", "C", "C", "C", "C", "C", "C", "C", "C", "C", "C", "C", "C", "C", "C", "C", "C", "C", "C", "C", "C", "C", "C", "C", "C", "C", "C", "C", "C", "C", "C", "C", "C", "C", "C", "C", "C", "C", "C", "C", "C", "C", "C", "C", "C", "C", "C", "C", "C", "C", "C", "C", "C", "C", "C", "C", "C", "C", "C", "C", "C", "C", "C", "C", "C", "C", "C", "C", "C", "C", "C", "C", "C", "C", "C", "C", "C", "C", "C", "C", "C", "C", "C", "C", "C", "C", "C", "C", "C", "C", "C", "C", "C", "C", "C", "C", "C", "C", "C", "C", "C", "C", "C", "C", "C", "C", "C", "C", "C", "C", "C", "C", "C", "C", "C", "C", "C", "C", "C", "C", "C", "C", "C", "C", "C", "C", "C", "C", "C", "C", "C", "C", "C", "C", "C", "C", "C", "C", "C", "C", "C", "C", "C", "C", "C", "C", "C", "C", "C", "C", "C", "C", "C", "C", "C", "Ni", "Ni", "Sc", "Ni", "Sc", "Sc", "Ga", "Ga", "Ga", "Ga", "Ga", "Ga", "Ni", "Sc", "Sc", "Sc", "Ni", "Ni", "Ga", "Ga", "Ga", "Ga", "Ga", "Ga", "Sc", "Sc", "Sc", "Ni", "Ni", "Ni", "Ga", "Ga", "Ga", "Ga", "Ga", "Ga", "Sc", "Sc", "Sc", "Ni", "Ni", "Ni", "Ga", "Ga", "Ga", "Ga", "Ga", "Ga"], "cartesian_positions_angstrom": [[-1.772, -7.985, -13.618], [-3.06, -10.609, -13.641], [-4.339, -0.72, -13.614], [-4.323, -6.957, -13.562], [-3.156, -4.364, -13.496], [-0.67, -3.31, -13.508], [-5.492, -9.572, -12.296], [-1.847, -5.971, -12.272], [-3.213, -2.306, -12.238], [-2.993, -8.602, -11.609], [-0.54, -1.181, -11.553], [-4.549, -4.927, -11.473], [-5.437, -7.458, -10.329], [-2.921, -0.285, -10.285], [-2.251, -4.01, -10.262], [-3.048, -6.629, -10.256], [-1.611, -9.996, -10.229], [-4.714, -2.834, -10.104], [-3.78, -7.953, -8.505], [-2.523, -5.815, -8.49], [-5.092, -10.165, -8.501], [-2.522, -10.182, -8.491], [-2.496, -1.466, -8.478], [-5.039, -5.834, -8.471], [-3.77, -3.625, -8.458], [-4.993, -1.492, -8.444], [-1.198, -3.611, -8.429], [-1.278, -8.003, -8.416], [-3.793, -9.434, -8.076], [-1.242, -0.746, -8.031], [-3.786, -5.098, -8.023], [-1.238, -5.09, -8.029], [-3.763, -0.732, -8.007], [-2.496, -2.891, -7.994], [-2.526, -7.262, -7.983], [-5.039, -7.263, -7.987], [-1.279, -9.448, -7.966], [-5.004, -2.909, -7.925], [-3.786, -9.439, -6.444], [-3.772, -5.083, -6.424], [-1.249, -0.728, -6.426], [-3.767, -0.726, -6.414], [-2.529, -7.256, -6.408], [-1.264, -5.087, -6.415], [-2.505, -2.905, -6.407], [-1.275, -9.461, -6.404], [-5.04, -7.271, -6.403], [-5.019, -2.905, -6.377], [-3.775, -10.895, -5.927], [-2.513, -4.358, -5.913], [-5.028, -0.008, -5.911], [-2.529, -8.717, -5.919], [-5.044, -8.73, -5.921], [-5.032, -4.368, -5.907], [-3.783, -6.534, -5.907], [-1.262, -6.538, -5.906], [-1.246, -2.178, -5.901], [-3.766, -2.177, -5.898], [-2.516, -4.362, -4.366], [-5.032, -4.369, -4.356], [-5.033, 0.002, -4.367], [-2.524, -8.717, -4.368], [-3.774, -10.888, -4.372], [-1.26, -2.179, -4.361], [-3.768, -2.177, -4.357], [-3.777, -6.54, -4.363], [-5.033, -8.723, -4.372], [-1.26, -6.547, -4.36], [-5.035, -1.453, -3.85], [-2.514, -1.44, -3.856], [-5.034, -10.172, -3.852], [-1.257, -8.001, -3.857], [-2.518, -10.169, -3.854], [-3.779, -7.994, -3.851], [-5.037, -5.824, -3.85], [-2.514, -5.816, -3.85], [-3.773, -3.634, -3.852], [-1.256, -3.634, -3.853], [-5.036, -1.454, -2.313], [-2.518, -1.454, -2.313], [-5.036, -10.175, -2.313], [-1.259, -7.995, -2.313], [-2.518, -10.175, -2.313], [-3.777, -7.995, -2.313], [-5.036, -5.814, -2.313], [-2.518, -5.814, -2.313], [-3.777, -3.634, -2.313], [-1.259, -3.634, -2.313], [-3.777, -0.727, -1.799], [-1.259, -0.727, -1.799], [-3.777, -9.448, -1.799], [-5.036, -7.268, -1.799], [-1.259, -9.448, -1.799], [-2.518, -7.268, -1.799], [-3.777, -5.088, -1.799], [-1.259, -5.088, -1.799], [-2.518, -2.907, -1.799], [-5.036, -2.907, -1.799], [-3.777, -0.727, -0.257], [-1.259, -0.727, -0.257], [-3.777, -9.448, -0.257], [-5.036, -7.268, -0.257], [-1.259, -9.448, -0.257], [-2.518, -7.268, -0.257], [-3.777, -5.088, -0.257], [-1.259, -5.088, -0.257], [-2.518, -2.907, -0.257], [-5.036, -2.907, -0.257], [-3.777, -10.902, 0.257], [-1.259, -10.902, 0.257], [-2.518, -8.722, 0.257], [-3.777, -6.541, 0.257], [-5.036, -8.722, 0.257], [-1.259, -6.541, 0.257], [-2.518, -4.361, 0.257], [-5.036, -4.361, 0.257], [-1.259, -2.18, 0.257], [-3.777, -2.18, 0.257], [-3.777, -10.902, 1.799], [-1.259, -10.902, 1.799], [-2.518, -8.722, 1.799], [-3.777, -6.541, 1.799], [-5.036, -8.722, 1.799], [-1.259, -6.541, 1.799], [-2.518, -4.361, 1.799], [-5.036, -4.361, 1.799], [-1.259, -2.18, 1.799], [-3.777, -2.18, 1.799], [-2.518, -10.175, 2.313], [-5.036, -10.175, 2.313], [-1.259, -7.995, 2.313], [-2.518, -5.814, 2.313], [-3.777, -7.995, 2.313], [-5.036, -5.814, 2.313], [-1.259, -3.634, 2.313], [-3.777, -3.634, 2.313], [-5.036, -1.454, 2.313], [-2.518, -1.454, 2.313], [-2.518, -10.175, 3.854], [-5.035, -10.183, 3.85], [-1.262, -7.984, 3.85], [-2.516, -5.811, 3.844], [-3.779, -7.997, 3.849], [-5.042, -5.812, 3.852], [-1.265, -3.628, 3.855], [-3.78, -3.636, 3.856], [-5.039, -1.453, 3.855], [-2.517, -1.455, 3.857], [-3.778, -5.094, 4.362], [-1.264, -5.083, 4.364], [-1.255, -9.446, 4.359], [-1.258, -0.726, 4.368], [-5.036, -2.904, 4.371], [-5.032, -7.262, 4.363], [-3.776, -9.454, 4.362], [-2.526, -7.263, 4.364], [-2.526, -2.906, 4.374], [-3.776, -0.733, 4.368], [-1.272, -5.088, 5.905], [-5.035, -7.272, 5.905], [-3.785, -5.089, 5.909], [-3.771, -9.446, 5.902], [-1.258, -9.453, 5.904], [-5.046, -2.903, 5.923], [-2.532, -2.892, 5.93], [-2.523, -7.264, 5.911], [-1.261, -0.726, 5.92], [-3.778, -0.724, 5.922], [-5.028, -8.729, 6.397], [-5.051, -4.364, 6.395], [-2.509, -8.719, 6.404], [-1.266, -6.541, 6.403], [-2.528, -4.356, 6.41], [-2.516, 0.006, 6.421], [-6.291, -10.899, 6.419], [-3.785, -6.541, 6.42], [-1.268, -2.18, 6.435], [-3.795, -2.164, 6.441], [-5.022, -8.716, 7.941], [-5.049, -4.356, 7.958], [-2.527, -4.371, 7.987], [-1.264, -6.532, 7.986], [-2.505, -8.74, 8.009], [-3.766, -10.895, 8.017], [-1.286, -2.187, 8.029], [-3.792, -6.527, 8.021], [-1.268, -10.888, 8.027], [-3.806, -2.185, 8.047], [-1.22, -8.005, 8.412], [-3.8, -3.647, 8.444], [-2.51, -10.178, 8.448], [-5.062, -5.792, 8.445], [-3.773, -7.999, 8.455], [-1.267, -3.668, 8.477], [-5.009, -10.132, 8.474], [-2.534, -5.806, 8.491], [-5.084, -1.452, 8.512], [-2.536, -1.451, 8.518], [-4.577, -8.704, 10.149], [-5.374, -4.915, 10.195], [-2.15, -7.357, 10.222], [-1.626, -1.472, 10.309], [-4.149, -0.464, 10.319], [-2.799, -4.106, 10.324], [-2.991, -10.153, 11.366], [-4.508, -6.675, 11.527], [-5.385, -2.984, 11.661], [-5.688, -9.185, 12.203], [-2.954, -2.002, 12.29], [-1.701, -5.548, 12.341], [-4.292, -10.778, 13.462], [-0.502, -0.893, 13.514], [-3.081, -8.194, 13.572], [-4.205, -4.603, 13.604], [-5.58, -7.189, 13.63], [-1.716, -3.526, 13.637], [-3.024, -1.918, 14.89], [-5.584, -9.261, 14.857], [-1.764, -5.577, 14.939], [-0.414, -2.929, 15.562], [-2.998, -10.248, 15.511], [-4.236, -6.591, 15.581], [-2.981, -3.969, 16.879], [-4.26, -0.348, 16.875], [-1.736, -7.631, 16.856], [-1.722, -1.367, 16.87], [-4.244, -8.656, 16.838], [-5.48, -4.993, 16.892], [-0.455, -2.947, 18.188], [-2.974, -10.219, 18.16], [-4.227, -6.604, 18.192], [-3.037, -1.949, 18.855], [-5.544, -9.211, 18.835], [-1.77, -5.585, 18.853], [-0.494, -0.918, 20.143], [-2.996, -8.209, 20.162], [-4.27, -4.547, 20.167], [-1.772, -3.513, 20.18], [-4.277, -10.801, 20.136], [-5.533, -7.174, 20.17], [-3.049, -1.914, 21.508], [-5.54, -9.251, 21.458], [-1.756, -5.571, 21.466], [-0.453, -2.915, 22.149], [-2.995, -10.262, 22.138], [-4.182, -6.584, 22.119]]}, "structure_relaxed_in_r2scan": {"lattice_angstrom": [[-5.035, 0.0, 0.0], [-1.259, -10.902, 0.0], [1.354, 2.865, 37.038]], "species": ["Ni", "Sc", "Ni", "Sc", "Ni", "Sc", "Ga", "Ga", "Ga", "Ga", "Ga", "Ga", "Sc", "Sc", "Sc", "Ni", "Ni", "Ni", "C", "C", "C", "C", "C", "C", "C", "C", "C", "C", "C", "C", "C", "C", "C", "C", "C", "C", "C", "C", "C", "C", "C", "C", "C", "C", "C", "C", "C", "C", "C", "C", "C", "C", "C", "C", "C", "C", "C", "C", "C", "C", "C", "C", "C", "C", "C", "C", "C", "C", "C", "C", "C", "C", "C", "C", "C", "C", "C", "C", "C", "C", "C", "C", "C", "C", "C", "C", "C", "C", "C", "C", "C", "C", "C", "C", "C", "C", "C", "C", "C", "C", "C", "C", "C", "C", "C", "C", "C", "C", "C", "C", "C", "C", "C", "C", "C", "C", "C", "C", "C", "C", "C", "C", "C", "C", "C", "C", "C", "C", "C", "C", "C", "C", "C", "C", "C", "C", "C", "C", "C", "C", "C", "C", "C", "C", "C", "C", "C", "C", "C", "C", "C", "C", "C", "C", "C", "C", "C", "C", "C", "C", "C", "C", "C", "C", "C", "C", "C", "C", "C", "C", "C", "C", "C", "C", "C", "C", "C", "C", "C", "C", "C", "C", "C", "C", "C", "C", "C", "C", "C", "C", "C", "C", "C", "C", "C", "C", "C", "C", "Ni", "Ni", "Sc", "Ni", "Sc", "Sc", "Ga", "Ga", "Ga", "Ga", "Ga", "Ga", "Ni", "Sc", "Sc", "Sc", "Ni", "Ni", "Ga", "Ga", "Ga", "Ga", "Ga", "Ga", "Sc", "Sc", "Sc", "Ni", "Ni", "Ni", "Ga", "Ga", "Ga", "Ga", "Ga", "Ga", "Sc", "Sc", "Sc", "Ni", "Ni", "Ni", "Ga", "Ga", "Ga", "Ga", "Ga", "Ga"], "cartesian_positions_angstrom": [[-1.762, -7.813, -13.622], [-3.074, -10.457, -13.63], [-4.362, -0.538, -13.604], [-4.306, -6.788, -13.577], [-3.154, -4.177, -13.515], [-0.685, -3.097, -13.504], [-5.46, -9.38, -12.276], [-1.83, -5.769, -12.308], [-3.204, -2.12, -12.259], [-2.991, -8.441, -11.617], [-0.455, -0.959, -11.469], [-4.544, -4.747, -11.516], [-5.43, -7.233, -10.325], [-2.836, -0.135, -10.224], [-2.28, -3.8, -10.263], [-3.044, -6.429, -10.334], [-1.559, -9.732, -10.186], [-4.737, -2.736, -10.149], [-3.801, -7.956, -8.496], [-2.516, -5.805, -8.51], [-5.102, -10.162, -8.47], [-2.528, -10.18, -8.482], [-2.5, -1.462, -8.469], [-5.035, -5.818, -8.47], [-3.77, -3.614, -8.461], [-5.012, -1.488, -8.442], [-1.189, -3.608, -8.421], [-1.302, -8.031, -8.445], [-3.804, -9.43, -8.061], [-1.248, -0.739, -8.024], [-3.777, -5.087, -8.026], [-1.243, -5.084, -8.03], [-3.782, -0.736, -8.006], [-2.495, -2.89, -7.997], [-2.532, -7.263, -8.006], [-5.051, -7.264, -8.001], [-1.293, -9.452, -7.941], [-5.007, -2.898, -7.915], [-3.788, -9.44, -6.439], [-3.78, -5.086, -6.434], [-1.248, -0.727, -6.428], [-3.773, -0.72, -6.418], [-2.528, -7.267, -6.426], [-1.259, -5.084, -6.424], [-2.506, -2.912, -6.41], [-1.273, -9.445, -6.402], [-5.051, -7.268, -6.417], [-5.021, -2.906, -6.38], [-3.772, -10.896, -5.932], [-2.519, -4.364, -5.919], [-5.037, 0.005, -5.91], [-2.531, -8.717, -5.913], [-5.045, -8.72, -5.916], [-5.032, -4.362, -5.908], [-3.783, -6.539, -5.925], [-1.267, -6.539, -5.923], [-1.251, -2.176, -5.908], [-3.765, -2.175, -5.906], [-2.519, -4.363, -4.366], [-5.036, -4.364, -4.363], [-5.035, 0.0, -4.366], [-2.524, -8.722, -4.366], [-3.776, -10.9, -4.373], [-1.258, -2.178, -4.365], [-3.773, -2.176, -4.362], [-3.782, -6.542, -4.371], [-5.036, -8.72, -4.366], [-1.263, -6.541, -4.369], [-5.036, -1.449, -3.852], [-2.516, -1.451, -3.853], [-5.035, -10.175, -3.857], [-1.262, -7.994, -3.858], [-2.52, -10.176, -3.856], [-3.779, -7.994, -3.855], [-5.038, -5.815, -3.856], [-2.521, -5.816, -3.859], [-3.776, -3.632, -3.855], [-1.26, -3.633, -3.855], [-5.036, -1.454, -2.313], [-2.518, -1.454, -2.313], [-5.036, -10.175, -2.313], [-1.259, -7.995, -2.313], [-2.518, -10.175, -2.313], [-3.777, -7.995, -2.313], [-5.036, -5.814, -2.313], [-2.518, -5.814, -2.313], [-3.777, -3.634, -2.313], [-1.259, -3.634, -2.313], [-3.777, -0.727, -1.799], [-1.259, -0.727, -1.799], [-3.777, -9.448, -1.799], [-5.036, -7.268, -1.799], [-1.259, -9.448, -1.799], [-2.518, -7.268, -1.799], [-3.777, -5.088, -1.799], [-1.259, -5.088, -1.799], [-2.518, -2.907, -1.799], [-5.036, -2.907, -1.799], [-3.777, -0.727, -0.257], [-1.259, -0.727, -0.257], [-3.777, -9.448, -0.257], [-5.036, -7.268, -0.257], [-1.259, -9.448, -0.257], [-2.518, -7.268, -0.257], [-3.777, -5.088, -0.257], [-1.259, -5.088, -0.257], [-2.518, -2.907, -0.257], [-5.036, -2.907, -0.257], [-3.777, -10.902, 0.257], [-1.259, -10.902, 0.257], [-2.518, -8.722, 0.257], [-3.777, -6.541, 0.257], [-5.036, -8.722, 0.257], [-1.259, -6.541, 0.257], [-2.518, -4.361, 0.257], [-5.036, -4.361, 0.257], [-1.259, -2.18, 0.257], [-3.777, -2.18, 0.257], [-3.777, -10.902, 1.799], [-1.259, -10.902, 1.799], [-2.518, -8.722, 1.799], [-3.777, -6.541, 1.799], [-5.036, -8.722, 1.799], [-1.259, -6.541, 1.799], [-2.518, -4.361, 1.799], [-5.036, -4.361, 1.799], [-1.259, -2.18, 1.799], [-3.777, -2.18, 1.799], [-2.518, -10.175, 2.313], [-5.036, -10.175, 2.313], [-1.259, -7.995, 2.313], [-2.518, -5.814, 2.313], [-3.777, -7.995, 2.313], [-5.036, -5.814, 2.313], [-1.259, -3.634, 2.313], [-3.777, -3.634, 2.313], [-5.036, -1.454, 2.313], [-2.518, -1.454, 2.313], [-2.513, -10.175, 3.853], [-5.033, -10.176, 3.858], [-1.258, -7.993, 3.854], [-2.519, -5.812, 3.853], [-3.775, -7.998, 3.855], [-5.037, -5.812, 3.853], [-1.262, -3.635, 3.858], [-3.778, -3.636, 3.855], [-5.035, -1.452, 3.857], [-2.517, -1.455, 3.862], [-3.777, -5.09, 4.369], [-1.264, -5.089, 4.367], [-1.256, -9.448, 4.364], [-1.257, -0.725, 4.371], [-5.036, -2.904, 4.364], [-5.034, -7.264, 4.363], [-3.769, -9.453, 4.367], [-2.519, -7.268, 4.368], [-2.523, -2.909, 4.371], [-3.774, -0.728, 4.372], [-1.265, -5.086, 5.912], [-5.03, -7.266, 5.906], [-3.785, -5.089, 5.913], [-3.764, -9.452, 5.911], [-1.247, -9.447, 5.909], [-5.04, -2.899, 5.911], [-2.524, -2.903, 5.928], [-2.515, -7.268, 5.921], [-1.254, -0.73, 5.926], [-3.774, -0.726, 5.929], [-5.019, -8.72, 6.394], [-5.045, -4.352, 6.391], [-2.503, -8.724, 6.417], [-1.258, -6.543, 6.417], [-2.53, -4.358, 6.414], [-2.509, -0.002, 6.43], [-6.285, -10.898, 6.424], [-3.778, -6.541, 6.426], [-1.264, -2.185, 6.434], [-3.784, -2.176, 6.442], [-5.0, -8.714, 7.927], [-5.053, -4.37, 7.929], [-2.532, -4.375, 7.995], [-1.243, -6.534, 8.001], [-2.487, -8.733, 8.023], [-3.765, -10.898, 8.022], [-1.274, -2.189, 8.014], [-3.776, -6.53, 8.02], [-1.255, -10.892, 8.02], [-3.803, -2.184, 8.058], [-1.188, -8.011, 8.436], [-3.828, -3.656, 8.45], [-2.499, -10.182, 8.434], [-5.044, -5.793, 8.444], [-3.758, -7.994, 8.462], [-1.263, -3.662, 8.464], [-4.997, -10.124, 8.47], [-2.523, -5.807, 8.486], [-5.076, -1.449, 8.506], [-2.524, -1.457, 8.523], [-4.632, -8.624, 10.161], [-5.253, -4.754, 10.165], [-2.171, -7.294, 10.205], [-1.617, -1.392, 10.329], [-4.164, -0.409, 10.314], [-2.696, -4.018, 10.316], [-3.008, -10.058, 11.297], [-4.512, -6.576, 11.475], [-5.351, -2.881, 11.651], [-5.701, -9.119, 12.209], [-2.95, -1.926, 12.298], [-1.675, -5.478, 12.364], [-4.286, -10.691, 13.44], [-0.501, -0.793, 13.495], [-3.062, -8.111, 13.56], [-4.173, -4.52, 13.576], [-5.536, -7.1, 13.624], [-1.689, -3.446, 13.628], [-2.994, -1.832, 14.888], [-5.579, -9.19, 14.848], [-1.743, -5.493, 14.946], [-0.405, -2.854, 15.554], [-3.012, -10.174, 15.505], [-4.223, -6.506, 15.581], [-2.992, -3.892, 16.872], [-4.273, -0.283, 16.881], [-1.743, -7.559, 16.854], [-1.731, -1.299, 16.883], [-4.26, -8.581, 16.83], [-5.488, -4.924, 16.897], [-0.46, -2.872, 18.187], [-2.972, -10.134, 18.15], [-4.226, -6.531, 18.19], [-3.032, -1.887, 18.86], [-5.535, -9.136, 18.831], [-1.759, -5.515, 18.857], [-0.487, -0.838, 20.142], [-2.978, -8.133, 20.161], [-4.256, -4.467, 20.166], [-1.761, -3.447, 20.179], [-4.268, -10.726, 20.115], [-5.512, -7.099, 20.175], [-3.052, -1.839, 21.51], [-5.538, -9.181, 21.453], [-1.752, -5.519, 21.471], [-0.465, -2.854, 22.141], [-3.023, -10.194, 22.128], [-4.184, -6.516, 22.131]]}}], "notes_on_the_results": {"notes": ["the search could add or remove atoms at the chemical potentials given, as if from a reservoir, and the interface energy includes what that gained; had the two crystals been their only source, with pure elements left over, the same cells would give 4.11 J/m², or less if those elements reacted in turn"]}, "run_times": ["structure search with the learned potential PET-MAD, 2 runs (234 to 246 atoms): 1,261 to 1,430 s each on 16 vCPUs (AMD EPYC).", "r²SCAN relaxation in our DFT code, 2 runs (234 to 246 atoms): 461 to 1,244 s each on 16 vCPUs (AMD EPYC).", "r²SCAN single point in our DFT code (234 atoms): 844 s on 16 vCPUs (Intel Xeon).", "r²SCAN single point in our DFT code (246 atoms): 319 s on 16 vCPUs (AMD EPYC)."]}